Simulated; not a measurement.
{"material": "amorphous SiO₂/largely crystalline HfO₂ with an oxide layer of 50% Dy and 50% Mg", "family": "dipole layers between amorphous silica and largely crystalline hafnia", "design": {"dopant": "Mg", "codopant": "Dy", "share": 50}, "added_cations_1e14_per_cm2": {"Dy": 3.63, "Mg": 3.63}, "method": "Learned potentials made this structure. NEP89 quenched the two films, and PET-MAD relaxed them, and then, with every mass set to 25 u, melted the middle of the stack at 5000 K, held it at 3200 K for 4.5 ps, cooled it to 1400 K in 9 ps and then to 100 K, and relaxed it. r²SCAN in our DFT code at 500 eV (PAW, Γ point, dipole correction) then relaxed it for up to 12 steps, towards 0.12 eV/Å. Atoms tagged 0 stayed where the potentials put them, and those tagged 2 moved as one body. The undoped stacks' and crystalline oxides' values were calculated beforehand in our DFT code, with the same PAW files. A threshold shift is the vacuum step of a blank, which is the same stack with a layer of HfO₂, less this stack's. The learned potential is poor for open 4f shells, so it melted Y in place of Dy, and only the DFT relaxation tells the two apart. There Dy is trivalent, with its 4f electrons held in the core, so their levels are left out of the gap.", "check_against_measurements": "This method missed its check: for six elements, differences between mean shifts were 0.32 V off, where 0.25 was allowed and predicting no change gives 0.44. That supports a large change's direction, and not its size. The other quantities are unchecked. Measured with Dy alone, in other stacks: about −0.25 V from a 1 nm cap, of which an unknown share reached the interface (Van Elshocht et al., Journal of Vacuum Science and Technology B 27, 209, 2009).", "limits": "There is no silicon channel, gate metal or fixed charge, and the layer was put at the interface by hand. The potentials have no explicit long-range electrostatics. PET-MAD's energies favour large dipoles more than r²SCAN's do, so it probably exaggerates differences between layers. The slab's free faces can set its gap. The melt's height is fixed by an assumed volume for each oxide, which the added thickness mostly repeats.", "note": "This is one small glass. Its step scatters from glass to glass by 0.6 to 1.2 V, depending on the layer, so only the mean of many is a prediction. A state's shares are as our DFT code divides it among the atoms, and another division would give other shares.", "caution": "Some of these results are doubtful; see the notes after them.", "zero_of_the_shifts": "The blank only adds HfO₂ to HfO₂, which should shift nothing, yet its vacuum step lies 0.26 ± 0.05 V from that of the stack with no layer, for an unknown cause. So the zero of these shifts is unsure by about that much, and those from the blank were mostly more negative than the measured ones.", "threshold_shift_of_all_cells_V": {"mean": -0.388, "standard_error": 0.078, "cells": 128, "mean_from_the_stack_with_no_layer": -0.124}, "r2SCAN": {"vacuum_step_hafnia_less_silica_eV": -2.078, "slab_gap_eV": 3.589, "highest_filled_state_shares": {"O": 0.95, "Si": 0.03, "Hf": 0.0, "Dy": 0.01, "Mg": 0.0}, "lowest_empty_state_shares": {"O": 0.4, "Si": 0.0, "Hf": 0.6, "Dy": 0.0, "Mg": 0.0}, "threshold_shift_V": 0.987, "largest_force_left_eV_per_angstrom": 0.047, "dopants": {"Dy": {"effective_coordination_number": 5.07, "oxygen_bond_angstrom": 2.238, "share_of_its_oxygens_on_Si": 0.68, "share_of_its_oxygens_on_Hf": 0.47}, "Mg": {"effective_coordination_number": 4.19, "oxygen_bond_angstrom": 2.008, "share_of_its_oxygens_on_Si": 0.71, "share_of_its_oxygens_on_Hf": 0.5}}, "Si_O_Si_bridges": 39, "oxygens_on_one_Si": 18, "O_O_bonds": 0}, "structure_from_the_learned_potentials": {"cell_angstrom": [10.5, 10.5, 29.0], "elements": "O O O Si O O Si Si O O O O O O Si O O Si Si O O O Si O O Si Si Si Si O O O Si Si O O O O O O O O O Si O Si O O O O O O Si Si Si O Si O Si O Si O O Si O Si Si O O O O O O O Hf Hf O O O Hf O O O Hf O Hf Hf O O O O Hf O Hf O O Hf O Hf O Hf O O Hf O Hf O O O O O O Hf O O O O Hf Hf Hf O O O O O Hf O Hf O O O Hf Hf Hf O O Hf O Hf O O O O O O O Dy O Dy O Mg O O O O Dy Mg Dy O Mg Mg O", "tags": "010101000100110001111001111100000010100001110011001100111000000011110011212111122111122221111111211112222122122221112211222111121211211221221121111111111111111111", "positions_angstrom": [[1.491, 1.993, 8.956], [2.014, 3.983, 10.617], [9.067, 2.102, 5.45], [4.71, 8.862, 11.488], [9.126, 8.83, 7.607], [10.157, 7.649, 9.802], [10.117, 4.784, 8.331], [3.852, 3.66, 6.619], [1.049, 8.034, 7.674], [3.287, 8.33, 10.701], [8.272, 7.332, 5.607], [5.706, 0.946, 8.177], [7.03, 2.062, 9.986], [1.563, 1.022, 11.362], [5.2, 6.271, 7.233], [8.322, 10.027, 5.412], [3.523, 3.583, 8.179], [0.788, 0.906, 9.987], [10.334, 6.399, 10.772], [9.272, 6.686, 11.954], [6.346, 2.416, 13.835], [2.605, 4.09, 5.706], [10.39, 8.672, 8.61], [1.333, 6.394, 11.443], [7.62, 8.071, 13.404], [7.821, 1.727, 13.783], [8.608, 0.192, 11.156], [9.107, 8.092, 12.792], [1.323, 4.971, 6.081], [8.034, 4.657, 5.804], [4.728, 7.453, 6.228], [4.507, 6.543, 8.681], [7.152, 0.854, 8.928], [3.943, 8.838, 6.523], [0.989, 1.5, 13.981], [4.949, 4.838, 6.529], [10.058, 4.992, 9.954], [9.481, 3.463, 7.628], [6.614, 1.457, 5.731], [8.233, 0.871, 7.709], [0.058, 4.29, 5.342], [7.718, 10.155, 9.912], [5.547, 8.501, 10.103], [4.173, 8.008, 9.329], [1.112, 4.947, 7.709], [1.286, 8.006, 6.062], [9.732, 1.305, 10.636], [3.924, 2.294, 10.368], [4.82, 10.1, 6.097], [6.773, 6.34, 7.494], [3.856, 5.397, 12.1], [0.45, 10.057, 9.193], [9.26, 3.594, 6.01], [5.319, 1.043, 6.586], [2.781, 2.951, 9.502], [9.122, 2.702, 13.714], [2.345, 5.081, 11.839], [9.29, 6.03, 7.692], [9.034, 8.709, 5.983], [0.013, 8.662, 5.334], [8.076, 6.075, 6.611], [2.578, 8.879, 5.673], [1.52, 6.485, 5.584], [8.101, 0.973, 6.086], [8.206, 0.762, 15.051], [2.184, 0.568, 14.521], [6.859, 8.311, 14.816], [3.659, 1.26, 14.611], [3.565, 8.89, 8.102], [4.25, 2.17, 6.19], [4.841, 8.121, 12.903], [10.287, 8.156, 13.89], [6.888, 5.306, 22.96], [5.224, 3.509, 19.671], [4.176, 5.543, 23.06], [4.538, 9.11, 19.296], [6.066, 9.723, 14.979], [0.96, 3.614, 15.984], [2.435, 3.781, 19.766], [4.292, 1.64, 23.099], [8.2, 0.192, 23.102], [2.509, 9.714, 13.745], [5.78, 9.034, 17.613], [9.542, 8.939, 19.354], [7.937, 3.767, 19.899], [6.957, 7.234, 22.274], [1.393, 3.499, 21.491], [5.254, 7.256, 23.493], [10.473, 3.424, 23.079], [7.977, 6.64, 18.225], [4.993, 7.123, 19.136], [1.663, 3.46, 17.884], [8.299, 9.966, 18.347], [1.626, 10.34, 17.944], [8.328, 1.212, 20.699], [2.557, 5.365, 17.604], [9.55, 9.014, 22.895], [2.416, 6.522, 19.984], [4.087, 5.238, 19.183], [3.264, 0.491, 18.954], [9.194, 2.22, 19.099], [8.016, 7.992, 23.667], [8.303, 6.116, 21.129], [9.166, 5.043, 22.654], [5.683, 1.89, 21.667], [4.795, 1.814, 18.742], [2.706, 2.05, 22.018], [4.886, 5.33, 21.245], [8.444, 1.837, 17.37], [2.321, 4.956, 22.497], [2.97, 10.432, 23.259], [8.475, 8.947, 21.185], [6.378, 3.812, 21.512], [0.676, 6.507, 16.358], [3.278, 9.371, 20.969], [1.508, 0.282, 16.001], [10.249, 6.703, 23.14], [4.165, 8.87, 22.729], [6.198, 6.974, 17.404], [7.17, 10.493, 16.767], [4.623, 3.591, 23.574], [5.484, 10.451, 23.22], [8.011, 3.23, 22.558], [10.204, 4.01, 18.588], [10.409, 7.072, 19.481], [9.037, 5.446, 19.387], [3.828, 4.699, 14.986], [9.377, 1.735, 22.436], [5.947, 7.031, 15.284], [0.198, 0.286, 23.047], [2.826, 8.622, 18.07], [1.946, 5.285, 15.135], [6.82, 0.05, 21.594], [1.522, 7.079, 18.143], [5.798, 1.47, 17.059], [2.869, 7.284, 22.955], [1.679, 0.154, 21.526], [3.475, 2.704, 17.407], [1.285, 6.761, 21.748], [5.79, 8.704, 21.326], [0.273, 1.886, 20.875], [0.015, 5.035, 21.087], [0.827, 8.73, 21.863], [5.758, 0.241, 19.703], [9.316, 9.394, 11.824], [0.567, 1.675, 18.028], [5.577, 1.941, 11.534], [5.329, 5.21, 17.559], [0.439, 2.648, 12.313], [7.73, 0.886, 12.352], [4.4, 6.376, 13.771], [8.013, 8.476, 15.991], [2.525, 6.881, 14.207], [4.887, 10.418, 11.919], [0.608, 10.109, 19.753], [4.776, 2.885, 15.534], [4.499, 9.962, 13.855], [10.127, 1.887, 15.755], [0.218, 8.817, 17.56], [1.666, 8.126, 13.093], [9.977, 7.988, 15.854], [1.508, 4.45, 13.149]]}, "structure_after_r2SCAN": {"cell_angstrom": [10.5, 10.5, 29.0], "elements": "O O O Si O O Si Si O O O O O O Si O O Si Si O O O Si O O Si Si Si Si O O O Si Si O O O O O O O O O Si O Si O O O O O O Si Si Si O Si O Si O Si O O Si O Si Si O O O O O O O Hf Hf O O O Hf O O O Hf O Hf Hf O O O O Hf O Hf O O Hf O Hf O Hf O O Hf O Hf O O O O O O Hf O O O O Hf Hf Hf O O O O O Hf O Hf O O O Hf Hf Hf O O Hf O Hf O O O O O O O Dy O Dy O Mg O O O O Dy Mg Dy O Mg Mg O", "tags": "010101000100110001111001111100000010100001110011001100111000000011110011212111122111122221111111211112222122122221112211222111121211211221221121111111111111111111", "positions_angstrom": [[1.491, 1.993, 8.956], [2.02, 3.942, 10.566], [9.067, 2.102, 5.45], [4.769, 8.793, 11.469], [9.126, 8.83, 7.607], [10.224, 7.632, 9.803], [10.117, 4.784, 8.331], [3.852, 3.66, 6.619], [1.049, 8.034, 7.674], [3.325, 8.289, 10.707], [8.272, 7.332, 5.607], [5.706, 0.946, 8.177], [7.027, 2.039, 10.007], [1.594, 0.964, 11.324], [5.2, 6.271, 7.233], [8.322, 10.027, 5.412], [3.523, 3.583, 8.179], [0.801, 0.891, 9.962], [10.384, 6.362, 10.745], [9.316, 6.62, 11.918], [6.427, 2.263, 13.882], [2.605, 4.09, 5.706], [10.39, 8.672, 8.61], [1.378, 6.337, 11.438], [7.681, 7.976, 13.316], [7.878, 1.542, 13.776], [8.641, 0.133, 11.119], [9.179, 8.034, 12.739], [1.323, 4.971, 6.081], [8.034, 4.657, 5.804], [4.728, 7.453, 6.228], [4.507, 6.543, 8.681], [7.152, 0.854, 8.928], [3.943, 8.838, 6.523], [1.099, 1.332, 13.907], [4.949, 4.838, 6.529], [10.076, 4.963, 9.949], [9.481, 3.463, 7.628], [6.614, 1.457, 5.731], [8.233, 0.871, 7.709], [0.058, 4.29, 5.342], [7.738, 10.132, 9.877], [5.576, 8.487, 10.059], [4.183, 8.004, 9.315], [1.112, 4.947, 7.709], [1.286, 8.006, 6.062], [9.75, 1.274, 10.629], [3.939, 2.246, 10.354], [4.82, 10.1, 6.097], [6.773, 6.34, 7.494], [3.887, 5.303, 12.027], [0.447, 10.058, 9.165], [9.26, 3.594, 6.01], [5.319, 1.043, 6.586], [2.801, 2.914, 9.485], [9.189, 2.506, 13.74], [2.374, 5.002, 11.783], [9.29, 6.03, 7.692], [9.034, 8.709, 5.983], [0.013, 8.662, 5.334], [8.076, 6.075, 6.611], [2.578, 8.879, 5.673], [1.52, 6.485, 5.584], [8.101, 0.973, 6.086], [8.278, 0.486, 14.96], [2.299, 0.398, 14.427], [6.926, 8.071, 14.735], [3.758, 1.108, 14.588], [3.565, 8.89, 8.102], [4.25, 2.17, 6.19], [4.924, 8.001, 12.854], [10.37, 8.061, 13.829], [6.985, 4.906, 22.829], [5.341, 3.134, 19.541], [4.273, 5.143, 22.929], [4.636, 8.702, 19.161], [6.128, 9.465, 14.976], [1.053, 3.323, 15.876], [2.522, 3.433, 19.645], [4.389, 1.241, 22.968], [8.297, -0.208, 22.971], [2.634, 9.564, 13.624], [5.9, 8.64, 17.531], [9.666, 8.592, 19.247], [8.048, 3.367, 19.796], [7.054, 6.834, 22.142], [1.49, 3.099, 21.36], [5.351, 6.856, 23.362], [10.57, 3.024, 22.948], [8.027, 6.167, 18.046], [5.075, 6.699, 18.981], [1.735, 3.119, 17.758], [8.426, 9.632, 18.262], [1.735, 9.988, 17.799], [8.428, 0.807, 20.58], [2.634, 5.027, 17.466], [9.647, 8.614, 22.764], [2.493, 6.148, 19.85], [4.179, 4.828, 19.034], [3.352, 0.103, 18.844], [9.303, 1.826, 18.995], [8.113, 7.592, 23.535], [8.4, 5.716, 20.998], [9.263, 4.643, 22.522], [5.78, 1.49, 21.535], [4.879, 1.422, 18.659], [2.803, 1.65, 21.887], [4.983, 4.93, 21.114], [8.526, 1.492, 17.273], [2.418, 4.556, 22.366], [3.067, 10.032, 23.128], [8.572, 8.547, 21.054], [6.475, 3.412, 21.38], [0.702, 6.178, 16.268], [3.372, 8.967, 20.842], [1.604, 0.012, 15.878], [10.346, 6.303, 23.008], [4.262, 8.47, 22.598], [6.271, 6.58, 17.254], [7.273, 10.193, 16.694], [4.72, 3.191, 23.443], [5.581, 10.051, 23.088], [8.108, 2.83, 22.427], [10.293, 3.628, 18.467], [10.467, 6.698, 19.335], [9.126, 5.056, 19.249], [3.912, 4.47, 14.848], [9.474, 1.335, 22.305], [6.034, 6.754, 15.145], [0.295, -0.114, 22.916], [2.926, 8.253, 17.921], [2.037, 5.037, 15.057], [6.917, -0.35, 21.463], [1.606, 6.729, 18.025], [5.88, 1.131, 16.993], [2.966, 6.884, 22.824], [1.776, -0.246, 21.395], [3.573, 2.386, 17.361], [1.382, 6.361, 21.617], [5.887, 8.305, 21.195], [0.364, 1.5, 20.742], [0.11, 4.639, 20.952], [0.924, 8.33, 21.731], [5.849, -0.158, 19.588], [9.37, 9.346, 11.786], [0.658, 1.318, 17.901], [5.581, 1.888, 11.556], [5.391, 4.789, 17.351], [0.47, 2.537, 12.316], [7.743, 0.791, 12.313], [4.462, 6.223, 13.697], [8.094, 8.175, 15.902], [2.588, 6.705, 14.217], [4.966, 10.342, 11.914], [0.736, 9.749, 19.624], [4.91, 2.747, 15.563], [4.617, 9.834, 13.835], [10.227, 1.573, 15.668], [0.322, 8.488, 17.446], [1.771, 7.955, 13.05], [10.049, 7.685, 15.753], [1.547, 4.339, 13.082]]}, "notes_on_the_results": {"known_limit": "Where our DFT code holds a lanthanide's 4f shell in the core, it uses pslibrary's PAW files with an added f projector. That projector was set by agreement with VASP, so a repeat in VASP isn't wholly independent. "}, "run_times": ["melt and quench of 2 cells with the learned potential PET-MAD, 64 runs (162 atoms): 2,444 to 7,464 s each on 4 vCPUs (AMD EPYC, Intel Xeon).", "r²SCAN relaxation in our DFT code, 128 runs (162 atoms): 111 to 1,557 s each on 16 vCPUs (AMD EPYC, Intel Xeon).", "HSE06 single point in our DFT code, 4 runs (162 atoms): 434 to 1,188 s each on 16 vCPUs (AMD EPYC, Intel Xeon)."]}